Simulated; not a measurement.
{"formula": "InBr3", "space_group": "R-3", "property": "point defect", "of": {"defect": "Mg on In's site"}, "method": {"name": "HSE06 supercell at one k-point, with the atoms held where r²SCAN+rVV10 left them after a search in PBEsol, and corrected for its size", "program": "VASP 6.6.1, with our DFT code for the band gap and the permittivities, and pydefect 0.10.1 for the correction", "known_error": "Only two deep acceptors' levels were checked, which were 0.06 and 0.13 eV deeper than measured; it binds localised holes less deeply than our study in r²SCAN, by up to 2 eV in the widest gaps."}, "notes": ["Charges from +1 to −1 were calculated, in a supercell of 48 atoms whose images lie 12.0 Å apart. There, at one mean-value k-point, away from Γ, VASP relaxed eight defect structures with PBEsol, and then, with r²SCAN+rVV10, the best at each charge that the defect held. A relaxation stops, often at its first step in the second functional, once it is predicted to gain under 4 meV more in the first or 8 meV in the second, and that gain is counted. One that runs out of steps may have up to 50 meV left. The size correction (after Kumagai and Oba) uses a static permittivity of 4.3 to 8.5 by axis.", "Only the nearest neighbours are listed, so longer bonds may be left out.", "The remaining notes are on the crystal's structure and ground state.", "The gap of a halide in r²SCAN+rVV10 is typically 25 to 35% too narrow, by our tests."], "caution": "Some of these results are doubtful; see the notes after them.", "values": {"host_band_gap_eV": 3.81, "stable_charges": [0, -1], "further_charges_may_be_stable": true, "transition_levels": [{"charges": "0/-1", "above_valence_band_eV": 0.85, "below_conduction_band_eV": 2.95}]}, "structure": {"cell": {"a": 6.721, "c": 18.9}, "sites": [["In", "6c", 0, 0, 0.1662], ["Br", "18f", 0.0011, 0.3467, 0.418]], "relaxed_in": "r²SCAN+rVV10", "starting_structure": "a calculated one from the Open Quantum Materials Database"}, "ground_state": {"method": "r²SCAN+rVV10", "program": "our DFT code", "energy_above_hull_meV_per_atom": 0, "magnetic_order": "none"}, "notes_on_the_results": {"notes": ["VASP then ran HSE06 on two of the defect's structures and on the perfect cell, with the atoms held. Those are the states that were stable in r²SCAN or might become so, and the hybrid hasn't tested any other charge. The valence-band top is the perfect cell's highest level, moved by r²SCAN's step from its k-point to the true top, and the gap of 3.8 eV is HSE06's by our DFT code.", "As the Fermi level rises through the gap, the defect's charge goes from 0 to −1. (0/−1) lies 0.85 eV above the valence-band top and 2.95 eV below the conduction-band bottom. No positive state was found to be stable in the gap (but no starting structure put a second hole into the first one's distortion).", "Counting from the valence-band top, the study from r²SCAN+rVV10's energies, in the same gap, has (0/−1) at 1.42 eV. That study's energy at a charge of 0 isn't plain r²SCAN's, whose self-interaction tends to spread a carrier. The trapped hole's energy is taken from its orbital, as calculated in the same structure without that carrier.", "At a charge of −1, it has 6 Br at 2.67 Å, where In had 6 Br at 2.69 Å. At a charge of 0, with one unpaired electron and 95% of the atoms' spin on two Br, it has 6 Br at 2.57 to 2.72 Å, where In had 6 Br at 2.69 Å.", "With self-interaction taken out, the study in r²SCAN traps a hole 1.42 eV from the valence-band top, at a charge of 0. Methods can differ by half an eV or more on such a carrier, even on one structure.", "HSE06 often makes so wide a gap too narrow, by a few tenths of an eV or, in the widest, by over 2 eV, so levels may lie further from one edge or both than is given, and one just inside the true gap may be missed."]}, "run_times": {"this_property": ["Our DFT code, r²SCAN single point, 2 runs (8 atoms): 6 s (50 k-points) and 9 s (196 k-points) on 4 vCPUs (Intel Xeon).", "Our DFT code, r²SCAN single point with band energies, 4 runs (8 atoms): from 6 s (50 k-points, bands at 18 k-points) to 8 s (50 k-points, bands at 41 k-points) on 4 vCPUs (Intel Xeon), summing to 27 s.", "Our DFT code, HSE06 single point with band energies (8 atoms, 25 k-points, bands at 5 k-points): 52 s on 16 vCPUs (Intel Xeon).", "Our DFT code, r²SCAN DFPT Γ-point phonons, permittivity and Born charges with their ground state (8 atoms, 50 k-points, further k-points of its own for the field's response): 34 s on 16 vCPUs (Intel Xeon).", "pydefect, finite-size charge corrections, 16 runs: 1 to 3 s each on 4 vCPUs, summing to 37 s.", "Its runs, timed or not, include those on the perfect crystal, and the semilocal search for the defect's structures."]}}